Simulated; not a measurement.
{"formula": "C8H7N3O4", "space_group": "P-1", "property": "band gap", "method": {"name": "HSE06, without phonons or spin–orbit coupling, but for the values that name the coupling", "program": "dft", "known_error": ""}, "notes": ["Coordinates of k are in the reciprocal axes of the conventional cell."], "values": {"band_gap_eV": 3.39, "gap_type": "indirect, but nearly direct", "valence_top_at": "zone-boundary point k = (0, 0, 0.5)", "conduction_bottom_at": "zone-boundary point k = (0.5, 0.5, 0)", "least_direct_gap_eV": 3.41, "least_direct_gap_at": "zone-boundary point k = (0.5, 0.5, 0)", "band_gap_with_spin_orbit_eV": 3.39}, "structure": {"cell": {"a": 5.258, "b": 8.013, "c": 9.974, "alpha": 90.3, "beta": 81.85, "gamma": 77.85}, "sites": [["C", "2i", 0.0085, 0.1552, 0.3231], ["C", "2i", 0.0503, 0.6542, 0.3059], ["C", "2i", 0.173, 0.7076, 0.1775], ["C", "2i", 0.2272, 0.237, 0.1187], ["C", "2i", 0.2749, 0.5265, 0.3222], ["C", "2i", 0.4175, 0.5738, 0.1946], ["C", "2i", 0.4348, 0.0213, 0.25], ["C", "2i", 0.4518, 0.123, 0.1372], ["H", "2i", 0.1557, 0.6583, 0.8066], ["H", "2i", 0.2059, 0.8954, 0.5024], ["H", "2i", 0.2121, 0.3554, 0.5381], ["H", "2i", 0.2123, 0.3203, 0.0335], ["H", "2i", 0.3682, 0.7283, 0.5962], ["H", "2i", 0.3698, 0.8888, 0.9345], ["H", "2i", 0.3984, 0.0774, 0.7329], ["O", "2i", 0.1018, 0.8143, 0.0957], ["O", "2i", 0.1817, 0.2912, 0.6252], ["O", "2i", 0.3347, 0.4135, 0.4064], ["O", "2i", 0.3592, 0.4787, 0.8668], ["N", "2i", 0.0087, 0.2504, 0.2101], ["N", "2i", 0.2038, 0.8192, 0.5848], ["N", "2i", 0.2215, 0.0361, 0.3414]], "relaxed_in": "r²SCAN+rVV10", "starting_structure": "a measured one from the Crystallography Open Database"}, "ground_state": {"method": "r²SCAN+rVV10", "program": "dft", "energy_above_hull_meV_per_atom": 257, "band_gap_eV": 2.18, "magnetic_order": "none"}, "notes_on_the_results": {"notes": ["Spin–orbit coupling doesn't change the gap in r²SCAN on this structure, and so is taken not to change HSE06's.", "The remaining notes are on the crystal's structure and ground state.", "Its volume ends 6% smaller than in the measured structure from which it began. The calculation leaves out thermal and zero-point expansion."]}, "run_times": {"this_property": ["HSE06 single point with band energies (44 atoms, 30 k-points, bands at 8 k-points): 31 s on 32 vCPUs (Intel Xeon).", "r²SCAN single point, 2 runs (44 atoms): 5 s (24 k-points) and 15 s (105 k-points) on 16 vCPUs (AMD EPYC).", "r²SCAN single point with band energies, 2 runs (44 atoms, 24 k-points): 13 s (bands at 108 k-points) and 14 s (bands at 68 k-points) on 16 vCPUs (AMD EPYC).", "r²SCAN+SOC single point with band energies (44 atoms, 24 k-points, with a search for the band edges over many further k-points): 17 s on 16 vCPUs (AMD EPYC).", "Together these used 34 vCPU-minutes.", "Of these, the runs added for a study of the band edges with spin–orbit coupling (methods run: r²SCAN, r²SCAN+SOC) used 17 vCPU-minutes.", "A calculation may also rest on runs that weren't added for it."]}}